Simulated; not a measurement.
{"formula": "Tl3Y(PO4)2", "space_group": "P-3m1", "property": "orbital make-up of the electronic states", "method": {"name": "r²SCAN, with Löwdin's projections of the states", "program": "our DFT code", "known_error": "In our tests on 61 crystals, our DFT code and VASP agreed within 0.05 eV on a centre and 1 point on a share nine times in ten, but another choice of orbitals often changes a share by 10 to 60% of itself, and typically moves a centre by 0.1 eV, or by 0.3 for an early metal's d and 0.7 for a metal's p."}, "notes": ["Our DFT code projects the states on free atoms' orbitals, made orthogonal by Löwdin's method, and our own script averages over energy, so counts and shares are approximate.", "A shell's centre is the mean energy of the middle 80% of its filled states, over all its element's atoms, and its marks are the means around their 10% and 90% points. Its count includes its share of the bonds, so a formally empty shell has one too.", "What a shell has below the lowest energy that is counted, as in the 2s bands of N, O and F, is left out, so its count can be short.", "Energies are from the valence-band top, and states are counted down to −12 eV, or −17 for Tl 6s. A shell may have gaps between its marks, so its centre is a mean and needn't be a level. Weight in a distant band can pull a mark far out, and the centre too.", "The shares of the highest filled and the lowest empty state are means over any states that are degenerate with them. Those within 0.3 eV can differ, since a flatter band nearby can outweigh that state.", "The rest of the states lies in shells that aren't named, such as most elements' outer s, or in no orbital, as between the atoms. Most metals' empty p shells aren't projected on, so their neighbours' counts and shares take in part of that weight.", "The d shell of Y is wide enough to take in part of the neighbours' states, so its weight in the filled states can be too high.", "These states are calculated without spin–orbit coupling, which would split Tl 6p.", "The remaining notes are on the crystal's structure and ground state.", "The gap in r²SCAN is typically 20 to 30% too narrow, by our tests.", "With spin–orbit coupling a gap in r²SCAN is usually too narrow, so it needn't be nearer the real one than the gap without."], "structure": {"cell": {"a": 5.675, "c": 8.121}, "sites": [["Tl", "1a", 0, 0, 0], ["Tl", "2d", "1/3", "2/3", 0.2311], ["Y", "1b", 0, 0, 0.5], ["P", "2d", "1/3", "2/3", 0.7265], ["O", "2d", "1/3", "2/3", 0.914], ["O", "6i", 0.185, 0.815, 0.6617]], "relaxed_in": "r²SCAN", "starting_structure": "a calculated one, made by putting other elements into a structure from the Materials Project or the Crystallography Open Database and relaxing it with the learned potential PET-OMat"}, "values": {"filled_shells": {"Tl 6s": {"electrons_per_atom": 1.8, "centre_eV": -2.59, "lower_mark_eV": -5.0, "upper_mark_eV": -0.3}, "Tl 6p": {"electrons_per_atom": 0.5, "centre_eV": -3.03, "lower_mark_eV": -5.4, "upper_mark_eV": -1.0}, "Y 4d": {"electrons_per_atom": 1.2, "centre_eV": -3.73, "lower_mark_eV": -6.8, "upper_mark_eV": -0.8}, "P 3p": {"electrons_per_atom": 1.1, "centre_eV": -4.87, "lower_mark_eV": -5.5, "upper_mark_eV": -2.8}, "O 2p": {"electrons_per_atom": 5.0, "centre_eV": -2.38, "lower_mark_eV": -5.7, "upper_mark_eV": -0.2}}, "shares_within_0.3_eV_of_the_valence_band_top_percent": {"O 2p": 87, "Tl 6s": 10, "Tl 6p": 1, "the rest": 2}, "shares_within_0.3_eV_of_the_conduction_band_bottom_percent": {"Tl 6p": 77, "O 2p": 8, "Tl 6s": 2, "Y 4d": 1, "the rest": 12}, "shares_of_the_highest_filled_state_percent": {"O 2p": 62, "Tl 6s": 34, "Tl 6p": 1, "the rest": 2}, "shares_of_the_lowest_empty_state_percent": {"Tl 6p": 77, "O 2p": 6, "Tl 6s": 2, "Y 4d": 1, "the rest": 13}}, "ground_state": {"method": "r²SCAN", "program": "our DFT code", "energy_above_hull_meV_per_atom": 48, "magnetic_order": "none"}, "run_times": {"this_property": ["Our DFT code, r²SCAN single point with density of states (14 atoms, 75 k-points, 847-point k-mesh for the density of states): 15 s on 16 vCPUs (Intel Xeon)."]}}